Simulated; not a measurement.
{"material": "amorphous Y₂O₃ on monolayer WSe₂", "family": "amorphous insulators on monolayer channels", "design": {"channel": "WSe2", "host": "Y", "guest": null, "share": 0.2, "nitrogen": 0}, "what": "one periodic stack of partly crystallised Y₂O₃ and monolayer WSe₂, with two interfaces", "formula": "W12Y46H8O73Se24", "method": "A stack is periodic, with one perfect trigonal prismatic sheet of 12 formula units between the two faces of a film of the insulator. The film was melted and quenched alone by the learned potential PET-MAD, with every mass set to 25 u, and four hydrogens on each face, which extra anions balance (two H₂O in an oxide). Restraints kept it within 21 Å, the anions apart, and each hydrogen on an anion near its face. That potential, with D3's dispersion, laid the sheet on the film and set the stack's height. Then r²SCAN+rVV10 relaxed its atoms for up to about eight steps at Γ, and r²SCAN at one other k-point lined up the sheet and the film's middle by the potentials at their atoms. The insulator's edges are medians over 6 cells of the glass alone, which PET-MAD quenched and r²SCAN relaxed. They are from PBE0 with 1/ε∞ of exact exchange, in one snapshot of PET-MAD's zero-point and 300 K vibrations. The sheet is cut from the 2H crystal, as r²SCAN+rVV10 relaxes that. Its edges are the free sheet's in HSE06, each moved as spin–orbit coupling moves r²SCAN's. The code is our DFT code, but for the crystal, the spin–orbit shifts and the glass's ε∞, which are VASP's.", "check_against_measurements": {"summary": "This method failed its check, against 20 barriers for holes by photoemission on MoS₂ and WS₂ of one or more layers. A change of insulator was 1.31 eV off (root mean square), where 0.5 was allowed and predicting no change gives 1.28. The values were 1.0 eV off, and the worst, one each of TiO₂ and ZnO, 2.5 eV. Three changes of channel on silica were 0.95 eV off, against 0.57. Six conduction edges by internal photoemission were from 0.4 eV too low to 1.4 eV too high. These figures are from before hydrogen was tethered to the anions in the melt. The channel's gap, which the barrier for electrons subtracts, is unchecked, as are the density, the permittivity and the bonds.", "properties": {}}, "caveats": ["The barriers rest on the dipoles of the film's faces, which the potential and the assumed amount of hydrogen set, and the standard errors leave that out. The potential feels no long-range field, and nothing keeps a film unpolarised. So a stack's barriers are for the film's middle, between faces whose own can differ by 2 eV. An insulator that is grown on a sheet may meet it quite differently, and its screening of the sheet's gap isn't included.", "A stack has a gap if r²SCAN gives it over 0.3 eV at its one k-point. The others are averaged in, and the mean is unsound if they are the majority.", "By our own rule, a cell is partly crystallised if its cations' strongest Bragg peak is over half a perfect crystal's. Glassy ones have 0.15 to 0.4 of it, and some lie between.", "The hybrid's gaps of these glasses can miss those of real films by about 2 eV either way. Silica's is 9.9 eV against a measured 8.9 (Afanas'ev and Stesmans, 2000).", "The quick quench leaves defects in some films, such as molecules of water, or silicon with under four anions."], "this_stack": {"electron_barrier_ev": 2.747, "hole_barrier_ev": 0.955, "r2scan_gap_at_one_k_point_ev": 1.508}, "mean_of_all_stacks": {"electron_barrier_ev": 2.55, "hole_barrier_ev": 1.151, "percent_with_a_gap": 100.0}, "partly_crystallised": true, "strongest_bragg_peak_of_the_cations": 0.681, "closest_pair_across_without_hydrogen": {"atoms": "Se–O", "angstrom": 3.15}, "hydrogens_on_no_anion": 0, "quench_ps": 14.7, "structure_from_learned_potential": {"lattice_angstrom": [[11.424, 0.0, 0.0], [-5.712, 9.894, 0.0], [0.0, 0.0, 23.306]], "sites_fractional": [["W", 0.1529, 0.6707, 0.0673], ["Se", 0.8217, 0.3386, 0.9954], ["Se", 0.8188, 0.3351, 0.1376], ["W", 0.3193, 0.0021, 0.0671], ["Se", 0.986, 0.6713, 0.9965], ["Se", 0.9864, 0.6688, 0.1394], ["W", 0.1534, 0.1718, 0.0692], ["Se", 0.8181, 0.835, 0.9987], ["Se", 0.8167, 0.8361, 0.1395], ["W", 0.3195, 0.5038, 0.068], ["Se", 0.989, 0.1701, 0.9962], ["Se", 0.9861, 0.1709, 0.1399], ["W", 0.4871, 0.8367, 0.0661], ["Se", 0.1525, 0.5035, 0.9966], ["Se", 0.1521, 0.5035, 0.1385], ["W", 0.4861, 0.3381, 0.0677], ["Se", 0.1501, 0.0029, 0.9991], ["Se", 0.1551, 0.0042, 0.1398], ["W", 0.6503, 0.6675, 0.0685], ["Se", 0.3187, 0.336, 0.9967], ["Se", 0.3209, 0.339, 0.1402], ["W", 0.8221, 0.0053, 0.0676], ["Se", 0.4858, 0.6683, 0.9958], ["Se", 0.4849, 0.6711, 0.139], ["W", 0.654, 0.1705, 0.066], ["Se", 0.3193, 0.8365, 0.9949], ["Se", 0.3217, 0.8366, 0.1377], ["W", 0.8192, 0.5035, 0.0676], ["Se", 0.4844, 0.1702, 0.9958], ["Se", 0.487, 0.1698, 0.137], ["W", 0.9853, 0.8355, 0.0694], ["Se", 0.6529, 0.5033, 0.9963], ["Se", 0.6527, 0.5022, 0.1396], ["W", 0.9866, 0.3357, 0.0672], ["Se", 0.6554, 0.0036, 0.995], ["Se", 0.6548, 0.0052, 0.1363], ["Y", 0.7312, 0.0899, 0.8108], ["Y", 0.352, 0.6937, 0.812], ["Y", 0.0037, 0.6746, 0.5691], ["O", 0.656, 0.4618, 0.4701], ["Y", 0.7351, 0.7252, 0.806], ["O", 0.8944, 0.4753, 0.626], ["O", 0.3585, 0.0451, 0.6624], ["Y", 0.4971, 0.2486, 0.4278], ["Y", 0.8408, 0.9428, 0.703], ["O", 0.9822, 0.882, 0.7644], ["O", 0.9944, 0.819, 0.6314], ["Y", 0.7356, 0.7535, 0.3116], ["O", 0.9303, 0.176, 0.8582], ["O", 0.0665, 0.0746, 0.6804], ["O", 0.7871, 0.6105, 0.2787], ["O", 0.9146, 0.8205, 0.8738], ["O", 0.3728, 0.7401, 0.7177], ["Y", 0.8576, 0.6307, 0.4402], ["Y", 0.7059, 0.4028, 0.3135], ["O", 0.5988, 0.1933, 0.5012], ["Y", 0.7037, 0.7511, 0.5644], ["O", 0.1582, 0.268, 0.3318], ["O", 0.9104, 0.8619, 0.5092], ["O", 0.2281, 0.4874, 0.7552], ["O", 0.4004, 0.3823, 0.7118], ["Y", 0.6957, 0.3724, 0.8053], ["O", 0.4784, 0.2985, 0.8287], ["O", 0.3457, 0.7453, 0.4702], ["O", 0.0759, 0.7386, 0.4787], ["O", 0.5277, 0.4054, 0.3557], ["Y", 0.1591, 0.5869, 0.6871], ["Y", 0.1222, 0.9514, 0.4704], ["Y", 0.005, 0.6938, 0.3008], ["Y", 0.4132, 0.0863, 0.5659], ["Y", 0.4958, 0.2645, 0.6842], ["O", 0.5236, 0.6589, 0.2997], ["Y", 0.5206, 0.5447, 0.4355], ["O", 0.7149, 0.7159, 0.71], ["O", 0.6425, 0.191, 0.8708], ["O", 0.4787, 0.309, 0.592], ["O", 0.95, 0.489, 0.2625], ["Y", 0.141, 0.5862, 0.4504], ["O", 0.3607, 0.3215, 0.4685], ["O", 0.8862, 0.5341, 0.3705], ["Y", 0.2607, 0.8841, 0.3752], ["Y", 0.3811, 0.6988, 0.5599], ["O", 0.4679, 0.9186, 0.3657], ["O", 0.9107, 0.4808, 0.5059], ["O", 0.1943, 0.9992, 0.8635], ["O", 0.5589, 0.1611, 0.7573], ["Y", 0.0637, 0.412, 0.3186], ["O", 0.202, 0.0237, 0.5538], ["Y", 0.3489, 0.3897, 0.558], ["O", 0.5006, 0.5947, 0.526], ["Y", 0.0519, 0.7486, 0.8125], ["Y", 0.0296, 0.0309, 0.5869], ["Y", 0.3699, 0.4355, 0.3072], ["Y", 0.5156, 0.9505, 0.4621], ["O", 0.5095, 0.623, 0.7978], ["O", 0.2751, 0.9218, 0.77], ["Y", 0.3676, 0.7213, 0.3041], ["O", 0.6711, 0.2515, 0.3825], ["O", 0.0523, 0.0838, 0.43], ["O", 0.821, 0.9548, 0.6107], ["Y", 0.8421, 0.6217, 0.6851], ["O", 0.8755, 0.2231, 0.2849], ["Y", 0.0386, 0.3846, 0.5743], ["O", 0.5008, 0.9228, 0.8154], ["O", 0.6588, 0.8898, 0.5073], ["Y", 0.474, 0.963, 0.7133], ["O", 0.1353, 0.6172, 0.8327], ["O", 0.764, 0.6, 0.5893], ["O", 0.8599, 0.2085, 0.5407], ["Y", 0.8133, 0.2787, 0.4538], ["Y", 0.7012, 0.3915, 0.56], ["O", 0.2916, 0.0756, 0.3292], ["Y", 0.6782, 0.0798, 0.3303], ["O", 0.0423, 0.8448, 0.3766], ["O", 0.8548, 0.3179, 0.7822], ["Y", 0.1752, 0.3117, 0.4308], ["O", 0.5564, 0.7685, 0.6231], ["Y", 0.1448, 0.9281, 0.698], ["O", 0.31, 0.5101, 0.6315], ["O", 0.8353, 0.9648, 0.341], ["O", 0.73, 0.0691, 0.4217], ["Y", 0.8201, 0.9419, 0.4381], ["O", 0.1393, 0.2525, 0.5899], ["O", 0.0181, 0.3683, 0.4117], ["Y", 0.4787, 0.6219, 0.6935], ["Y", 0.365, 0.3943, 0.8058], ["O", 0.2482, 0.5178, 0.2692], ["O", 0.9833, 0.8807, 0.2657], ["Y", 0.396, 0.0425, 0.2592], ["O", 0.7204, 0.0561, 0.7071], ["O", 0.4664, 0.9299, 0.5626], ["O", 0.3478, 0.0241, 0.4518], ["O", 0.3342, 0.5022, 0.3883], ["O", 0.6994, 0.4118, 0.7115], ["O", 0.8224, 0.5931, 0.8027], ["O", 0.0221, 0.3555, 0.6726], ["O", 0.1685, 0.6384, 0.5936], ["O", 0.6346, 0.1953, 0.6247], ["O", 0.1979, 0.4555, 0.5074], ["O", 0.1511, 0.2348, 0.7886], ["O", 0.7239, 0.7176, 0.4079], ["Y", 0.0117, 0.0426, 0.8327], ["O", 0.2722, 0.4783, 0.8705], ["Y", 0.0609, 0.3804, 0.821], ["O", 0.2448, 0.8319, 0.279], ["Y", 0.6886, 0.0331, 0.5838], ["O", 0.5261, 0.9233, 0.2589], ["Y", 0.8043, 0.2907, 0.6874], ["Y", 0.1771, 0.3007, 0.6888], ["O", 0.1718, 0.6505, 0.3596], ["O", 0.5995, 0.1983, 0.2722], ["O", 0.795, 0.9395, 0.7982], ["O", 0.0529, 0.6914, 0.7188], ["Y", 0.4148, 0.0715, 0.8322], ["Y", 0.0664, 0.0448, 0.3339], ["H", 0.9732, 0.8871, 0.2251], ["H", 0.5648, 0.9241, 0.2222], ["H", 0.8453, 0.255, 0.253], ["H", 0.9523, 0.4789, 0.2217], ["H", 0.6684, 0.2056, 0.9106], ["H", 0.2783, 0.4798, 0.9116], ["H", 0.8997, 0.7983, 0.9139], ["H", 0.1802, 0.9915, 0.9045]]}, "structure_after_r2scan": {"lattice_angstrom": [[11.424, 0.0, 0.0], [-5.712, 9.894, 0.0], [0.0, 0.0, 23.306]], "sites_fractional": [["W", 0.1413, 0.6953, 0.071], ["Se", 0.8084, 0.3631, 0.9992], ["Se", 0.8042, 0.3591, 0.142], ["W", 0.3079, 0.0284, 0.0705], ["Se", 0.9741, 0.6951, 0.0002], ["Se", 0.9745, 0.6933, 0.1437], ["W", 0.14, 0.1963, 0.0721], ["Se", 0.8065, 0.8614, 0.0009], ["Se", 0.8051, 0.8618, 0.1437], ["W", 0.3074, 0.5287, 0.0715], ["Se", 0.9752, 0.196, 0.9991], ["Se", 0.9744, 0.1962, 0.144], ["W", 0.4749, 0.8618, 0.0703], ["Se", 0.1406, 0.5284, 0.9994], ["Se", 0.1414, 0.5288, 0.1429], ["W", 0.4744, 0.3614, 0.0711], ["Se", 0.1377, 0.0279, 0.0013], ["Se", 0.1428, 0.0298, 0.1429], ["W", 0.6392, 0.6938, 0.0718], ["Se", 0.3071, 0.3609, 0.0003], ["Se", 0.3086, 0.3628, 0.1436], ["W", 0.8095, 0.0306, 0.0712], ["Se", 0.474, 0.6941, 0.9992], ["Se", 0.4729, 0.6953, 0.1432], ["W", 0.6393, 0.1948, 0.0698], ["Se", 0.3076, 0.8616, 0.9986], ["Se", 0.3093, 0.8626, 0.1423], ["W", 0.8069, 0.5286, 0.0715], ["Se", 0.4725, 0.195, 0.9983], ["Se", 0.4739, 0.194, 0.1426], ["W", 0.9729, 0.8603, 0.0726], ["Se", 0.6407, 0.5288, 0.9995], ["Se", 0.6403, 0.5276, 0.1438], ["W", 0.9743, 0.3614, 0.0711], ["Se", 0.6425, 0.0282, 0.9987], ["Se", 0.642, 0.0313, 0.1412], ["Y", 0.731, 0.0823, 0.8073], ["Y", 0.3524, 0.6857, 0.8089], ["Y", 0.008, 0.6723, 0.5671], ["O", 0.6638, 0.4543, 0.4679], ["Y", 0.7354, 0.7186, 0.8041], ["O", 0.9022, 0.4724, 0.6242], ["O", 0.3613, 0.0366, 0.6604], ["Y", 0.4903, 0.2291, 0.4224], ["Y", 0.8434, 0.9335, 0.7008], ["O", 0.9832, 0.8749, 0.7624], ["O", 0.989, 0.8094, 0.6309], ["Y", 0.7396, 0.7462, 0.311], ["O", 0.9316, 0.1687, 0.8566], ["O", 0.0686, 0.0682, 0.6779], ["O", 0.7943, 0.6065, 0.2772], ["O", 0.9107, 0.8163, 0.8737], ["O", 0.373, 0.7335, 0.7151], ["Y", 0.8635, 0.6284, 0.44], ["Y", 0.7154, 0.3981, 0.3129], ["O", 0.6015, 0.1843, 0.4978], ["Y", 0.706, 0.7417, 0.563], ["O", 0.1634, 0.2596, 0.3313], ["O", 0.9104, 0.8443, 0.5068], ["O", 0.2344, 0.4819, 0.752], ["O", 0.4028, 0.376, 0.7089], ["Y", 0.6978, 0.3656, 0.8027], ["O", 0.48, 0.2916, 0.8252], ["O", 0.3465, 0.7492, 0.4606], ["O", 0.0859, 0.7354, 0.4752], ["O", 0.5315, 0.395, 0.3533], ["Y", 0.1618, 0.5811, 0.6834], ["Y", 0.126, 0.9483, 0.4712], ["Y", 0.0148, 0.6911, 0.3021], ["Y", 0.413, 0.0773, 0.5626], ["Y", 0.4982, 0.2565, 0.6814], ["O", 0.5276, 0.6478, 0.2991], ["Y", 0.5278, 0.5324, 0.4339], ["O", 0.7148, 0.7078, 0.7082], ["O", 0.6427, 0.1832, 0.8693], ["O", 0.48, 0.3001, 0.5892], ["O", 0.958, 0.4857, 0.2633], ["Y", 0.1368, 0.5704, 0.4508], ["O", 0.3641, 0.3109, 0.4668], ["O", 0.8931, 0.5302, 0.3706], ["Y", 0.2593, 0.8551, 0.3889], ["Y", 0.3855, 0.6931, 0.5553], ["O", 0.4727, 0.943, 0.3621], ["O", 0.9209, 0.4769, 0.5044], ["O", 0.1972, 0.9971, 0.8643], ["O", 0.5628, 0.1536, 0.7552], ["Y", 0.0698, 0.405, 0.3178], ["O", 0.1967, 0.0043, 0.5569], ["Y", 0.3526, 0.3837, 0.5564], ["O", 0.5035, 0.5871, 0.523], ["Y", 0.0538, 0.7409, 0.809], ["Y", 0.0305, 0.0267, 0.5855], ["Y", 0.3755, 0.4261, 0.3066], ["Y", 0.5273, 0.9534, 0.4625], ["O", 0.5102, 0.6163, 0.7958], ["O", 0.2742, 0.9166, 0.7684], ["Y", 0.3691, 0.7069, 0.3063], ["O", 0.6758, 0.243, 0.38], ["O", 0.053, 0.0768, 0.431], ["O", 0.8222, 0.944, 0.6086], ["Y", 0.8434, 0.6144, 0.6831], ["O", 0.8854, 0.2203, 0.2807], ["Y", 0.0398, 0.3789, 0.5726], ["O", 0.5008, 0.9156, 0.8128], ["O", 0.661, 0.8813, 0.5062], ["Y", 0.4744, 0.9553, 0.711], ["O", 0.1356, 0.6086, 0.8298], ["O", 0.7648, 0.5895, 0.5874], ["O", 0.859, 0.2027, 0.5415], ["Y", 0.8142, 0.274, 0.4524], ["Y", 0.7027, 0.383, 0.5578], ["O", 0.3055, 0.0772, 0.3453], ["Y", 0.7013, 0.0735, 0.33], ["O", 0.0476, 0.8382, 0.3778], ["O", 0.8552, 0.3087, 0.7793], ["Y", 0.1801, 0.3048, 0.4298], ["O", 0.5563, 0.7607, 0.6202], ["Y", 0.1468, 0.9212, 0.6948], ["O", 0.3112, 0.5045, 0.6285], ["O", 0.8377, 0.9594, 0.3404], ["O", 0.7369, 0.0632, 0.4217], ["Y", 0.8222, 0.9318, 0.438], ["O", 0.1425, 0.2471, 0.5867], ["O", 0.02, 0.3576, 0.4107], ["Y", 0.4792, 0.6156, 0.6911], ["Y", 0.3668, 0.3884, 0.8029], ["O", 0.2539, 0.5109, 0.2669], ["O", 0.9937, 0.8781, 0.2668], ["Y", 0.4161, 0.0315, 0.2822], ["O", 0.7207, 0.0476, 0.7019], ["O", 0.4706, 0.9228, 0.5604], ["O", 0.3494, 0.0136, 0.4598], ["O", 0.3399, 0.4951, 0.3867], ["O", 0.7018, 0.4033, 0.7091], ["O", 0.8242, 0.5871, 0.7998], ["O", 0.0255, 0.3494, 0.6705], ["O", 0.1744, 0.6367, 0.59], ["O", 0.6364, 0.19, 0.6222], ["O", 0.2049, 0.453, 0.5057], ["O", 0.1513, 0.2289, 0.7855], ["O", 0.7278, 0.7101, 0.406], ["Y", 0.0133, 0.0363, 0.8299], ["O", 0.2712, 0.47, 0.8683], ["Y", 0.0621, 0.372, 0.8168], ["O", 0.2474, 0.8228, 0.284], ["Y", 0.6894, 0.0238, 0.5858], ["O", 0.5424, 0.907, 0.2645], ["Y", 0.8076, 0.2848, 0.6845], ["Y", 0.1802, 0.2945, 0.6863], ["O", 0.1735, 0.633, 0.3596], ["O", 0.6189, 0.197, 0.2675], ["O", 0.7967, 0.9336, 0.7951], ["O", 0.057, 0.6861, 0.7162], ["Y", 0.4159, 0.0652, 0.8293], ["Y", 0.076, 0.0372, 0.3362], ["H", 0.978, 0.8817, 0.2266], ["H", 0.5783, 0.9013, 0.2279], ["H", 0.8404, 0.2509, 0.2546], ["H", 0.9624, 0.4751, 0.2227], ["H", 0.6744, 0.198, 0.9083], ["H", 0.2767, 0.4727, 0.9094], ["H", 0.9015, 0.7916, 0.9135], ["H", 0.1816, 0.9897, 0.9051]]}, "definitions": "The barrier for holes is the channel's valence edge less the insulator's, and that for electrons is the insulator's conduction edge less the channel's. By our own rule, the glass's valence edge passes over one filled level for every 20 anions, which in oxides usually puts it 0.2 to 0.7 eV under the highest, and with nitrogen can put it further. Its conduction edge passes over up to as many empty levels that are spread over fewer than ten atoms.", "run_times": ["r²SCAN and HSE06 on the channel in our DFT code, 2 runs (3 to 12 atoms): 24 to 45 s each on 16 vCPUs (AMD EPYC, Intel Xeon).", "melt, quench and vibrations of the glass with PET-MAD, 6 runs (100 atoms): 794 to 1,457 s each on 4 vCPUs (AMD EPYC, Intel Xeon).", "r²SCAN relaxation of the glass in our DFT code, 6 runs (100 atoms): 71 to 793 s each on 16 vCPUs (AMD EPYC, Intel Xeon).", "levels of the glass in our DFT code, once with HSE06 and twice with dielectric-dependent PBE0, 6 runs (100 atoms): 268 to 374 s each on 16 vCPUs (AMD EPYC, Intel Xeon).", "melt and quench of the film with PET-MAD, 16 runs (127 atoms): 957 to 2,877 s each on 4 vCPUs (AMD EPYC, Intel Xeon).", "relaxation of the sheet on the film with PET-MAD and D3, 16 runs (163 atoms): 288 to 677 s each on 4 vCPUs (AMD EPYC).", "r²SCAN+rVV10 relaxation of the stack in our DFT code, 16 runs (163 atoms): 70 to 214 s each on 16 vCPUs (AMD EPYC, Intel Xeon)."]}